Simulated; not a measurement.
{"formula": "MgSnN", "space_group": "C2/m", "property": "plasma frequency and Fermi velocity", "method": {"name": "r²SCAN+rVV10", "program": "The DFT code and BoltzTraP2 26.3.1", "known_error": "In our tests on 28 metals, its plasma frequencies missed the measured ones by 13% in the median and were mostly too high, most of all in the magnets Fe and FeSn, at 1.7 and 2.6 times the measured."}, "notes": ["BoltzTraP2 interpolated the bands from 1419 irreducible k-points. The sums over the Fermi surface are at 300 K, without spin–orbit coupling. The plasma frequency is Drude's, unscreened. All electrons are taken to have one mean free path λ, which isn't calculated. Correlations that make electrons heavier are left out."], "values": {"plasma_frequency_eV": 5.0, "rms_fermi_velocity_1e5_m_per_s": 9.98, "resistivity_times_mean_free_path_1e-16_ohm_m2": 20.2, "lowest_plasma_frequency_eV": 1.75, "highest_plasma_frequency_eV": 6.0, "resistivity_times_mean_free_path_along_best_axis_1e-16_ohm_m2": 14.1, "resistivity_times_mean_free_path_along_worst_axis_1e-16_ohm_m2": 146}, "structure": {"cell": {"a": 6.075, "b": 3.513, "c": 10.312, "beta": 101.87}, "sites": [["Mg", "4i", 0.1343, 0, 0.4069], ["Sn", "4i", 0.2829, 0, 0.8326], ["N", "4i", 0.2105, 0, 0.6252]], "relaxed_in": "r²SCAN+rVV10", "starting_structure": "a calculated one from the Alexandria database"}, "ground_state": {"method": "r²SCAN+rVV10", "program": "dft", "energy_above_hull_meV_per_atom": 129, "magnetic_order": "none"}, "notes_on_the_results": {"notes": ["The plasma frequency is 6.00 eV along a, 6.00 along b and 1.75 normal to the ab plane, with a root mean square of 5.00. On their own k-mesh, these sums have 0.17 states per eV and atom at the Fermi level.", "The resistivity times λ is 14.1 × 10⁻¹⁶ Ω m² along a, 14.1 along b and 146 normal to the ab plane, with a harmonic mean of 20.2.", "The remaining notes are on the crystal's structure and ground state.", "The crystal's structure is within 0.1 Å of space group R-3m."]}, "run_times": {"this_property": ["r²SCAN+rVV10 single point with band energies, 5 runs (6 atoms, 432 k-points): from 5 s (bands at 189 k-points) to 15 s (bands at 320 k-points) on 16 vCPUs, summing to 44 s.", "BoltzTraP2, band interpolation and Boltzmann transport, 3 runs (6 atoms, 4 bands): from 9 s (189 irreducible k-points) to 18 s (1,419 irreducible k-points) on 4 vCPUs (AMD EPYC), summing to 37 s.", "Together these used 14 vCPU-minutes."]}}